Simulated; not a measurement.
{"title": "The binding of Mn–C pairs in Ru", "host": {"structure": "hexagonal close-packed", "space_group": "P6_3/mmc (194)", "sites_in_the_supercell": 96, "its_shortest_side_Å": 10.8}, "method": "Plane-wave PAW DFT in VASP 6.6.1, at 0 K and with no zero-point energy, in one periodic supercell of the ideal crystal. The learned potential PET-MAD proposed starts, and r²SCAN relaxed them. PBEsol and RPBE are single points on those structures, scaled to each one's own volume, and might themselves prefer others. All three share r²SCAN's corrections for a denser k-mesh and for elastic images. Relaxations were at a fixed lattice, at 420 eV on a 3×3×2 shifted mesh. The pairs' began shaken, and any symmetry that they nearly ended with was then made exact. The guests' values are from final single points at 500 eV, on a 4×4×4 shifted mesh, with Gaussian smearing of 0.2 eV extrapolated to none. The denser mesh is 6×6×6 shifted, with r²SCAN's density held, so VASP warns of its stress and forces, which aren't used. The ratios of the host's axes are r²SCAN's in our DFT code, another code. The potential relaxed 35 placings of the pair, and r²SCAN 3 of those: the nearest few, and the potential's lowest. So a lower form, or a bound one further apart, can have been missed. Sites are compared without the correction for images, with a replaced atom going to the bulk. Alone, Mn was relaxed with spin. The pairs were relaxed with spin, from one set of starting moments. A run with spin began with a few cycles of PBEsol+U, which aren't meant to converge, so that its moments started full. No value has a U.", "definitions": "A binding energy is the total energy of the two lone guests' cells, less that of the pair's cell and the perfect one, so it's positive where they attract. It's corrected for each cell's elastic energy with its periodic images, by point dipoles in an anisotropic continuum, from r²SCAN's stresses and stiffness in all three methods. Each guest is on the site that r²SCAN found lowest for it alone, of those listed as tried, and may shift in a pair. Only the lowest place of each sort is given, and another, such as a second kind of void, can lie within 0.03 eV. The host lacks only the atoms that the guests replace. No further vacancy, antisite or third guest takes part, and nothing precipitates, though any of those may lie far lower. Spins are collinear, with no spin–orbit coupling. A relaxation volume is that by which the free crystal would swell, and a moment is that in the atom's own sphere. A guest's neighbours are the host's atoms up to 0.35 Å beyond its nearest. A lone guest's offset of under 0.1 Å from its site may only be left from a shaken start.", "lab_check": "Pairs of a substitutional and an interstitial guest missed our mark against measurements. For O with Ti, V and Ta in Nb, r²SCAN binds too weakly by 0.19, 0.14 and 0.24 eV (27, 25 and 80%), so its mean error is 37% of their mean binding, where the mark was 30%. The signs and the order are right. Those measurements (Lauf and Altstetter, Acta Metall. 27, 1979) rest on a model of trapping in alloys of a few per cent. No other host, and no interstitial but O, was checked.", "known_errors": "The cell's size is probably the largest error. Going from 108 to 256 atoms moved r²SCAN's binding energy of the closest pair by 0.004 eV (2%) for Al–Al in Cu and 0.005 (10%) for Cu–Cu in Al, but by 0.08 (48%) for Ti–O in Al, whose greatest fell by 0.06 (60%). So one of under about 0.1 eV may be the cell's, even where the methods agree. Relaxing at the coarser settings can leave 0.02 eV, which is 20% of a weak binding of 0.1 eV. In five cases, denser meshes moved r²SCAN's by up to 0.024 eV (at most 14% of a case's largest), and the other two methods', with the shared correction, by up to 0.04 (at most 42%). In two, a higher cutoff with harder datasets moved them by up to 0.008 eV (5%). Those tests moved a lone guest's relaxation volume by up to 1.3 Å³ (20%). A harder search with the same potential, from another seed, found no lower pair in 6 of 6 cases. All these tests were in Al or Cu, but for one of the self-consistent mesh in Mo. Halving the smearing moves a binding energy by 0.005 eV on average (5% of a weak one), and by up to 0.025. No second code has repeated these values.", "host's_volume_per_atom_Å³": {"r²SCAN": 13.56, "PBEsol": 13.33, "RPBE": 13.97}, "lone_guests_in_r²SCAN": {"Mn": {"site": "in place of Ru", "neighbours_Å": "6 Ru at 2.65, 6 Ru at 2.71", "off_its_site_Å": 0.0, "Bader_charge": 0.69, "moment_μB": 3.21, "relaxation_volume_Å³": -0.3, "principal_elastic_dipoles_eV": [-1.1, -1.1, 0.3]}, "C": {"site": "between the sites", "other_sites_tried_eV_above_it": {"off-centre in a vacancy of Ru": 1.87}, "neighbours_Å": "6 Ru at 2.00", "Bader_charge": -0.84, "relaxation_volume_Å³": 8.0, "principal_elastic_dipoles_eV": [16.3, 16.3, 17.9]}}, "pairs": [{"distance_Å": 1.97, "binding_energy_eV": {"r²SCAN": 0.311, "PBEsol": 0.392, "RPBE": 0.312}, "of_which_the_corrections_eV": {"for_images": -0.009, "to_the_densest_mesh": -0.027}, "r²SCAN": {"shared_neighbours": 4, "change_in_relaxation_volume_Å³": -0.9, "host's_largest_move_Å": 0.11, "Mn": {"neighbours_Å": "1 Ru at 2.55, 2 Ru at 2.62, 2 Ru at 2.64, 1 Ru at 2.66, 2 Ru at 2.74, 2 Ru at 2.79, 2 Ru at 2.88", "off_its_site_Å": 0.13, "Bader_charge": 0.76, "moment_μB": 3.01}, "C": {"neighbours_Å": "2 Ru at 1.99, 2 Ru at 2.00, 1 Ru at 2.02", "Bader_charge": -0.92, "moment_μB": -0.04}}}, {"distance_Å": 3.34, "binding_energy_eV": {"r²SCAN": 0.114, "PBEsol": 0.065, "RPBE": 0.079}, "of_which_the_corrections_eV": {"for_images": -0.004, "to_the_densest_mesh": -0.018}, "r²SCAN": {"shared_neighbours": 3, "change_in_relaxation_volume_Å³": 0.0, "host's_largest_move_Å": 0.11, "Mn": {"neighbours_Å": "2 Ru at 2.62, 4 Ru at 2.66, 2 Ru at 2.68, 2 Ru at 2.72, 2 Ru at 2.74", "off_its_site_Å": 0.04, "Bader_charge": 0.7, "moment_μB": 3.27}, "C": {"neighbours_Å": "3 Ru at 1.99, 1 Ru at 2.00, 2 Ru at 2.01", "Bader_charge": -0.84, "moment_μB": 0.0}}}, {"distance_Å": 4.5, "binding_energy_eV": {"r²SCAN": 0.029, "PBEsol": 0.062, "RPBE": 0.038}, "of_which_the_corrections_eV": {"for_images": -0.004, "to_the_densest_mesh": -0.019}, "r²SCAN": {"shared_neighbours": 1, "change_in_relaxation_volume_Å³": -0.2, "host's_largest_move_Å": 0.12, "Mn": {"neighbours_Å": "1 Ru at 2.58, 2 Ru at 2.61, 1 Ru at 2.63, 2 Ru at 2.67, 2 Ru at 2.69, 2 Ru at 2.71, 2 Ru at 2.73", "off_its_site_Å": 0.05, "Bader_charge": 0.68, "moment_μB": 3.17}, "C": {"neighbours_Å": "3 Ru at 1.99, 2 Ru at 2.00, 1 Ru at 2.01", "Bader_charge": -0.84, "moment_μB": 0.01}}}], "greatest_binding_energy_of_these_eV": {"r²SCAN": 0.311, "PBEsol": 0.392, "RPBE": 0.312}, "the_methods'_agreement": {"the_closest_form": "attracts in r²SCAN, PBEsol and RPBE", "each_method's_lowest_form": "attracts in r²SCAN, PBEsol and RPBE", "methods_that_prefer_another_form_than_r²SCAN's_by_over_0.02_eV": "none"}, "pairing_constant": {"about": "The number of pairs over the product of the lone guests' numbers, all three counted per host atom, in a dilute solution at equilibrium. It's summed over the listed forms that bind, each by its number of orientations, and has no vibrational or magnetic entropy, so it's good only to an order of magnitude at best. It's less sure where a lone guest rattles on its site, as F does in Cu, whose 24 orientations could as well count as one. The guests may not move fast enough to reach it.", "log10_at_100_°C": {"r²SCAN": 5.0, "PBEsol": 6.1, "RPBE": 5.0}, "log10_at_400_°C": {"r²SCAN": 3.1, "PBEsol": 3.7, "RPBE": 3.1}}, "atoms_near_r²SCAN's_lowest_pair_Å": "Mn 0.00 0.00 0.00; C 0.00 -1.63 -1.10; Ru 1.44 -2.50 -0.02; Ru -1.44 -2.50 -0.02; Ru 1.43 -0.84 -2.24; Ru -1.43 -0.84 -2.24; Ru 0.00 -3.31 -2.22; Ru 0.00 1.46 2.09; Ru -1.36 2.24 -0.06; Ru 1.36 2.24 -0.06; Ru 1.36 -0.88 2.09; Ru -1.36 -0.88 2.09; Ru 0.00 1.48 -2.21; Ru 2.74 -0.09 -0.04; Ru -2.74 -0.09 -0.04; Ru 0.00 -4.83 -0.04; Ru 2.74 -3.25 -2.22; Ru -2.74 -3.25 -2.22", "doubts": ["Some of these results are doubtful; see the notes after them."], "notes_on_the_results": {"doubts": ["The methods' moments differ by over 1 μB in the lone Mn, the pair at 1.97 Å, the pair at 3.34 Å and the pair at 4.50 Å. r²SCAN tends to overstate moments in metals, but any of them may also have missed its lowest state."]}, "run_times": ["a reference's energy against its size, by r²SCAN in VASP (2 atoms): 155 s on 32 vCPUs (AMD EPYC).", "a reference's energy against its size, by PBEsol in VASP (2 atoms): 89 s on 32 vCPUs (AMD EPYC).", "a reference's energy against its size, by RPBE in VASP (2 atoms): 108 s on 32 vCPUs (AMD EPYC).", "a relaxation by r²SCAN at the quick settings, in VASP, 10 runs (96 to 97 atoms): 1,445 to 13,525 s each on 32 vCPUs (AMD EPYC, Intel Xeon).", "the strained host, for its stiffness, by r²SCAN in VASP, 6 runs (2 atoms): 556 to 1,048 s each on 32 vCPUs (AMD EPYC).", "tests of the perfect cell for a distortion and a moment, by r²SCAN in VASP (96 atoms): 9,716 s on 32 vCPUs (AMD EPYC).", "a single point by r²SCAN at the final settings, and on a denser mesh with its density held, in VASP, 7 runs (96 to 97 atoms): 3,997 to 46,188 s each on 32 vCPUs (AMD EPYC, Intel Xeon).", "a search with the learned potential PET-MAD, 6 runs: 32 to 248 s each on 8 vCPUs (AMD EPYC, Intel Xeon).", "a single point by PBEsol at the final settings, in VASP, 6 runs (96 to 97 atoms): 826 to 24,617 s each on 32 vCPUs (AMD EPYC, Intel Xeon).", "a single point by RPBE at the final settings, in VASP, 6 runs (96 to 97 atoms): 623 to 14,455 s each on 32 vCPUs (AMD EPYC, Intel Xeon)."]}